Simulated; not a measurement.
{"fragment": "Ti(CH2)(CH3)Cp2", "formula": "TiC12H15", "abbreviations": {"Cp": "cyclopentadienyl, C5H5"}, "face": "C54-TiSi₂(131)", "about": "Part of a network of reactions for the thermal atomic layer deposition of TiSi2 on itself. The slab was cut from the crystal at rev-vdW-DF2's lattice (a = 4.805, b = 8.267, c = 8.541 Å), and is 7.5 Å thick, with its lowest 50% of atoms held and Si and Ti outermost. In rev-vdW-DF2 its surface energy is 10% above that of the lowest face that was tried, (111), at chemical potentials midway between those of the film's equilibria with its two neighbouring solids. In rev-vdW-DF2's tests of this slab with Cl, CO and an adatom, a finer k-mesh than the energies' moved an energy of adsorption by up to 0.01 eV (0.8%), a wider cell (where the site was the same) by 0.008 eV (0.5%), and more held layers by 0.01 eV (0.7%), where the percentages are of those energies' mean size. By rev-vdW-DF2's static energies this ending would take up more Si even at the film's Si-poor limit, so a lone fragment here binds to a face that would probably be partly covered. The film is taken to be this form of the crystal, though it may grow in another, or be amorphous.", "method": "Plane-wave PAW DFT. rev-vdW-DF2 made the structures and vibrations, from starts that learned potentials proposed, and r²SCAN+rVV10, optB88-vdW and RPBE are single points on those structures. optB88-vdW is close kin to rev-vdW-DF2, so their agreement shows little, and RPBE has no dispersion, so it binds large fragments too weakly. A star marks what is adsorbed. Each fragment is alone in its cell on a clean face, where a film that grows is crowded and rough. Energies are electronic, with no zero-point energy unless they say so. The slab is Ti40Si80, with its lowest 60 atoms held, in a cell of 1.84 nm² by 27.5 Å, with a dipole correction. Its k-mesh is 2×2 shifted for structures and 3×3 for energies, which are extrapolated from a Gaussian smearing of 0.2 eV. Each energy had a search for lower electronic states. rev-vdW-DF2's also tested for a magnet, and the other methods have spin only where it found one. Free molecules and solids were relaxed in rev-vdW-DF2 too, in cells and meshes of their own, and each method has one cutoff for them and the slab. Atoms count as bonded within 1.22 times the sum of their covalent radii plus 0.1 Å, and hollows of different stacking aren't told apart. Wavenumbers are with the slab held still, so by the reduced mass the stretch of a bond to one of its atoms is too low, by up to about half where that atom is much the lighter.", "search": "The learned potential PET-MAD relaxed 112 starts, which were made by docking it at random sites. It then tried 96 changes to the lowest. Another learned potential relaxed 144 more starts. DFT relaxed 4 of the proposed structures. Its state came from none of those searches' starts, but from a second search or a saddle's descent.", "known_errors": ["Against 9 binding energies of H, O and small molecules on Ru, Rh and Ir, derived from measurements, the mean absolute error was 0.33 eV (29% of the mean size) in rev-vdW-DF2, 0.49 (43%) in r²SCAN+rVV10, 0.33 (29%) in optB88-vdW and 0.29 (25%) in RPBE. In rev-vdW-DF2, all of them were too strong. RPBE's error is mostly that of NH₃ and two alkanes, which it binds too weakly or not at all. In rev-vdW-DF2, 7 differences between them of over 0.2 eV (0.61 on average) were 25% off, and 100% had the right sign. So rev-vdW-DF2 missed our pass mark (0.2 eV and 25%, with differences under 50% off and 85% right in sign). Trends between faces are barely tested. No measured case had a halogen, a precursor or a large ligand, or was on Mo or a compound.", "In all 26 whole reactions that were checked against tabulated enthalpies (of metal halides, carbonyls and RuO₄), all four methods put the way from the gaseous precursor to the film too far uphill, by a mean 1.6 to 1.9 eV a molecule (47% to 57% of the mean size). Their spread doesn't show this error, and how it's shared among the steps is unknown.", "A random 75 early fragments were searched again, about three times as hard and from another seed. In rev-vdW-DF2 that found a state over 0.1 eV lower (3% of a mean formation energy) in 6 of them, by at most 0.8 eV. The larger ones among them had had about 50 to 65 starts on PET-MAD, where later ones have 112."], "first_starts_that_became_something_else_on_PET-MAD": {"Ti(cyclo[CH(CH2)CHCHCHCH])(CH3)(Cp)*": 24, "Ti(C2H5)Cp2*": 11, "Ti(CH2)Cp2* + CH3*": 11, "Ti(CH3)Cp2* + CH2*": 10, "others": 3}, "formation_energy_eV": {"reaction": "Ti(solid) + 12 CH4(g) → Ti(CH2)(CH3)Cp2* + 16.5 H2(g)", "rev-vdW-DF2": 9.69, "r²SCAN+rVV10": 11.02, "optB88-vdW": 9.64, "RPBE": 14.08, "range": "4.44 eV, 40% of their mean size (1.38 eV without RPBE)", "signs": "agree"}, "in_rev-vdW-DF2": {"bonded": "Ti to 2 Si and 3 Ti; C to 1 Si and 2 Ti; H to 1 Ti; C to 1 Ti (×6); C to 1 Si (×2)", "bonds_to_the_slab_Å": {"Ti1–Si(s)": [2.5, 2.54], "Ti1–Ti(s)": [2.87, 2.93, 3.3], "C2–Si(s)": [1.91], "C2–Ti(s)": [2.25, 2.4], "H3–Ti(s)": [2.01], "C5–Ti(s)": [2.33], "C9–Si(s)": [2.17], "C11–Si(s)": [1.97], "C19–Ti(s)": [2.39], "C21–Ti(s)": [2.47], "C23–Ti(s)": [2.44], "C25–Ti(s)": [2.39], "C27–Ti(s)": [2.32]}, "own_bonds_Å": {"Ti1–C2": 2.25, "C2–H3": 1.15, "Ti1–C5": 2.25, "Ti1–C9": 2.53, "C9–C11": 1.54, "C11–C13": 1.49, "C13–C15": 1.35, "Ti1–C17": 2.19, "C9–C17": 1.51, "C15–C17": 1.46, "C19–C21": 1.42, "C21–C23": 1.43, "C23–C25": 1.41, "Ti1–C27": 2.48, "C19–C27": 1.43, "C25–C27": 1.44, "Ti1–H28": 2.06}, "bader_charge_e": -2.23, "bader_charges_e": {"Ti1": 1.43, "C2": -1.29, "C5": -0.51, "C9": -0.42, "C11": -0.54, "C13": -0.06, "C15": -0.04, "C17": -0.3, "C19": -0.14, "C21": -0.14, "C23": -0.12, "C25": -0.14, "C27": -0.29}, "work_function_eV": {"clean": 4.37, "with_it": 3.88}, "d_band_centre_of_the_bonded_atoms_when_clean_eV": 1.04, "largest_move_of_a_slab_atom_Å": 0.5, "poses_and_their_eV_above_it_on_the_structures_mesh": [["Ti to 2 Si and 3 Ti; C to 1 Si and 2 Ti; H to 1 Ti; C to 1 Ti (×6); C to 1 Si (×2)", 0.0], ["Ti to 1 Ti; C to 1 Si and 2 Ti; H to 1 Ti (×3); C to 1 Ti", 0.24], ["Ti to 1 Si; C to 1 Si and 1 Ti; C to 1 Ti; H to 1 Ti (×2)", 0.29], ["Ti to 1 Si and 1 Ti; C to 1 Si and 1 Ti; C to 1 Ti (×2); H to 1 Ti", 0.34]], "structure_Å": "Ti1 0.00 0.00 1.62; C2 1.18 1.86 1.13; H3 2.06 1.12 1.20; H4 1.23 2.33 2.13; C5 -1.42 1.62 2.27; H6 -1.52 2.73 2.12; H7 -2.42 1.28 2.57; H8 -0.75 1.54 3.16; C9 1.86 -1.64 2.13; H10 1.71 -2.69 2.41; C11 3.35 -1.30 1.88; H12 3.99 -2.18 2.08; C13 3.63 -0.16 2.80; H14 4.59 0.36 2.85; C15 2.53 0.18 3.52; H16 2.49 0.98 4.26; C17 1.38 -0.65 3.18; H18 0.78 -1.05 4.00; C19 -2.96 -1.79 2.38; H20 -3.67 -0.96 2.40; C21 -3.28 -3.16 2.27; H22 -4.29 -3.58 2.26; C23 -2.08 -3.92 2.38; H24 -2.00 -5.00 2.34; C25 -1.02 -3.03 2.61; H26 0.01 -3.32 2.80; C27 -1.54 -1.69 2.58; H28 -1.11 -0.84 3.13; Si(s) -1.00 -0.23 -0.70; Ti(s) 1.65 0.66 -0.71; Ti(s) -0.95 2.22 0.07; Ti(s) -1.80 -2.50 0.41; Si(s) 0.98 -1.78 0.15; Si(s) 1.67 3.18 -0.15; Si(s) 3.73 -0.88 -0.01"}, "notes_on_the_results": {"doubts": ["It has a ring that lies on the slab, and holds its Ti by only one carbon, so it's well on the way to splitting."]}, "run_times": ["a search for a fragment's poses with the learned potential PET-MAD (148 atoms): 1,812 s on 16 vCPUs (Intel Xeon).", "relaxations with a learned potential, and not DFT (148 atoms): 54 s on one shared H100.", "rev-vdW-DF2 relaxation of a slab, 5 runs (120 to 148 atoms): 102 to 715 s each on 16 vCPUs (AMD EPYC, Intel Xeon).", "rev-vdW-DF2 single point on a slab, with a search for lower electronic states, 3 runs (120 to 148 atoms): 76 to 798 s each on 16 vCPUs (AMD EPYC, Intel Xeon).", "r²SCAN+rVV10 single point on a slab, with a search for lower electronic states, 2 runs (120 to 148 atoms): 217 to 558 s each on 16 vCPUs (AMD EPYC, Intel Xeon).", "optB88-vdW single point on a slab, with a search for lower electronic states, 2 runs (120 to 148 atoms): 125 to 208 s each on 16 vCPUs (AMD EPYC, Intel Xeon).", "RPBE single point on a slab, with a search for lower electronic states, 2 runs (120 to 148 atoms): 78 to 221 s each on 16 vCPUs (AMD EPYC, Intel Xeon).", "rev-vdW-DF2 force constants of an adsorbate by finite differences in the DFT code, 5 runs (148 atoms): 1,068 to 3,483 s each on 16 vCPUs (AMD EPYC, Intel Xeon)."]}